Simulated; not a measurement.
{"subject": "Diffusion of S along the Σ11 (332)[1-10] symmetric tilt boundary of Mo (bcc)", "series": ["Solutes and the host's own atoms diffusing along the Σ11 (332)[1-10] symmetric tilt boundary of Mo (bcc), in which the moving element changes", "Diffusion of S along grain boundaries of Mo (bcc), in which the boundary changes", "Diffusion of S along the Σ11 (332)[1-10] symmetric tilt boundary of metals, in which the host changes"], "method": "Plane-wave PAW r²SCAN, at a cutoff of 450 eV, with no spin–orbit coupling, zero-point energy, tunnelling or entropy. The periodic cell has 152 sites and one defect, 10.3 Å from its images. Its size is fixed, as are the atoms at its second boundary, 13.0 Å away. The perfect crystal's cell has 128 sites, and meshes that are about as dense. A learned potential proposed the defect's forms and the hops between them, some of several atoms at once, within about 4.5 Å of the boundary. An optimiser of ours then relaxed on r²SCAN's forces the forms that might be lowest, and the forms and saddles of the lowest routes, aiming at 0.03 eV/Å, on 4 k-points and with a Gaussian smearing of 0.25 eV. Those runs had no spin. It passed by those of the host's hops that the potential, corrected by the case's DFT results, put about 0.3 eV or more under their route's top. Hops in which atoms pass from site to site in a ring round the cell were left out. Each relaxed hop was traced from end to end, in steps that move no atom by more than about 1 Å, so a short one may have no points but its ends and its top. No frequencies were calculated. Each energy is a single point on 24 k-points, with a search for lower electronic states, extrapolated from a smearing of 0.15 eV. There the program solves a few k-points and interpolates to the rest, and the search's trials take a coarser mesh. The other methods are such single points on r²SCAN's deciding structures, on 24 k-points, scaled to their own volume of Mo: PBEsol (300 eV, lengths × 0.9932) and RPBE (300 eV, lengths × 1.008). Lengths, charges and moments are r²SCAN's. A route is a chain of hops that carries S on without end, at least partly along the named direction, and its migration barrier is its highest point over that defect's lowest form. A guest and its vacancy or extra atom travel together, within about half the cell's width, so routes on which they part are left out. Each activation energy counts from the lowest state in its own cell, so where the boundary binds the mover it can have a higher one than the crystal and still carry more. An activation energy adds the cost of forming that defect from the lowest state of S in the same cell, with the host's atoms taken from or given to the perfect crystal.", "known_errors": "In random cases without a gap, a second search, twice as hard and on another potential, changed the easiest direction's value by 0.03 eV on average (2% of the mean value), and by over 0.1 eV in 4 of 32, and the other direction's by 0.02 eV on average (1% of the mean value), and by over 0.1 eV in 3 of 32. In tests, mostly of metals' grain boundaries, a new search in a cell of about twice the area changed the easiest direction's value by 0.15 eV on average (8% of the mean value), and by over 0.1 eV in 7 of 12, and the other direction's by 0.13 eV on average (6% of the mean value), and by over 0.1 eV in 3 of 11. One ordered boundary or interface at 0 K isn't a real one, which is more disordered and has many routes.", "lab_check": "This sort missed its lab check, of activation energies in metals. Differences between guests in one metal were off by 0.41 eV, or 148% of their measured size. Differences between metals' self-diffusion were off by 0.50 eV, or 54% of their measured size. Most guests' measurements are of the triple product, which includes segregation, and were compared with the route's top over the guest in the perfect crystal. The median of three of our higher-energy boundaries stood for a polycrystal. Each was taken in its easiest direction, though a real polycrystal needs the harder ones too.", "clean_boundary": {"method": "r²SCAN", "crystal": "bcc", "sigma": 11, "disorientation_deg": 50.48, "energy_J_m2": 1.934, "excess_volume_A": 0.22, "work_of_separation_J_m2": 4.58, "roomiest_hole_radius_A": 2.0, "roomiest_hole_radius_in_the_bulk_A": 1.76, "repeat_in_coincidence_cells": 1, "found_by": "A search of 5,443 trials on interatomic potentials, ranked by the learned PET-MAD, varied the grains' slide, the boundary's number of atoms and its repeat, at the crystal's composition. r²SCAN relaxed the lowest candidates, and this is the lowest of those that ended soundly, or the simplest that ties with it. Another form lies within 3% of its energy."}, "in_the_perfect_crystal": [{"defect": "S on a site", "searched": {"PET-MAD": {"starts": 5, "forms": 1}, "r²SCAN": {"forms": 1}}, "forms": [{"form": "A", "S": {"neighbours_A": {"Mo": [2.55, 2.57, 2.59, 2.61, 2.82, 2.85, 2.87, 2.9, 2.97, 3.16, 3.17]}, "next_atom_beyond_those_A": 3.2, "Voronoi_volume_A3": 15.5, "from_the_nearest_Mo_site_A": 0.23, "Bader_charge_e": -1.05}, "over_the_lowest_form_eV": {"r²SCAN": 0.0}}], "lowest_form_over_the_lowest_state_of_S_here_eV": {"r²SCAN": 0.0, "PBEsol": 0.0, "RPBE": 0.0}}, {"defect": "S in place of Mo, with one Mo vacancy", "not_calculated": "The learned potential put this defect's forms, and any routes that it found, over 1 eV above another's."}, {"defect": "S as an interstitial, or on a site beside an interstitial Mo atom", "searched": {"PET-MAD": {"starts": 35, "forms": 1, "paths": 18}, "r²SCAN": {"forms": 1, "paths": 1}}, "forms": [{"form": "A", "S": {"neighbours_A": {"Mo": [2.14, 2.14, 2.3, 2.3, 2.3, 2.3]}, "next_atom_beyond_those_A": 3.56, "Voronoi_volume_A3": 11.3, "from_the_nearest_Mo_site_A": 1.57, "Bader_charge_e": -1.26}, "over_the_lowest_form_eV": {"r²SCAN": 0.0}}], "lowest_form_over_the_lowest_state_of_S_here_eV": {"r²SCAN": 2.59, "PBEsol": 2.84, "RPBE": 2.5}, "main_hops": [{"hop": 1, "between_forms": ["A", "A"], "atoms_that_move_A": [["S", 1.58]], "S_at_the_top": {"neighbours_A": {"Mo": [2.15, 2.15, 2.18, 2.23]}, "next_atom_beyond_those_A": 2.58, "Voronoi_volume_A3": 12.0, "Bader_charge_e": -1.17}, "top_over_its_two_ends_eV": {"r²SCAN": [0.31, 0.31]}, "top_over_the_lowest_form_eV": {"r²SCAN": 0.31}}], "lowest_route_in_any_direction": {"hops_in_a_repeat": 2, "repeat_A": 3.15, "highest_hop": 1, "migration_barrier_eV": {"r²SCAN": 0.31, "PBEsol": 0.27, "RPBE": 0.25}}}], "at_the_boundary": [{"defect": "S on a site", "searched": {"PET-MAD": {"starts": 23, "forms": 10}, "r²SCAN": {"forms": 2}}, "forms": [{"form": "A", "S": {"height_A": 0.64, "neighbours_A": {"Mo": [2.42, 2.44, 2.47, 2.56, 2.57, 2.58, 2.61]}, "next_atom_beyond_those_A": 3.27, "Voronoi_volume_A3": 14.8, "from_the_nearest_Mo_site_A": 0.68, "Bader_charge_e": -1.17}, "over_the_lowest_form_eV": {"r²SCAN": 0.0}}], "lowest_form_over_the_lowest_state_of_S_here_eV": {"r²SCAN": 0.68, "PBEsol": 0.65, "RPBE": 0.63}}, {"defect": "S in place of Mo, with one Mo vacancy", "searched": {"PET-MAD": {"starts": 188, "forms": 225, "paths": 1139}, "r²SCAN": {"forms": 19, "paths": 12, "further_tops_looked_at": 48}}, "forms": [{"form": "A", "S": {"height_A": 0.66, "neighbours_A": {"Mo": [2.4, 2.43, 2.45, 2.53, 2.61, 2.61, 2.62]}, "next_atom_beyond_those_A": 3.17, "Voronoi_volume_A3": 14.6, "from_the_nearest_Mo_site_A": 0.57, "Bader_charge_e": -1.21}, "emptiest_Mo_site_before_it_was_emptied": {"height_A": 0.65, "neighbours_A": {"Mo": [2.53, 2.55, 2.66, 2.66, 2.66, 2.92, 2.92, 3.0, 3.0, 3.01, 3.01, 3.11]}, "next_atom_beyond_those_A": 4.18, "Voronoi_volume_A3": 15.6}, "nearest_atom_to_that_site_now_A": 2.23, "S_to_that_A": 3.25, "over_the_lowest_form_eV": {"r²SCAN": 0.0}}, {"form": "B", "S": {"height_A": 0.63, "neighbours_A": {"Mo": [2.43, 2.46, 2.49, 2.52, 2.56, 2.56, 2.57]}, "next_atom_beyond_those_A": 3.28, "Voronoi_volume_A3": 14.7, "from_the_nearest_Mo_site_A": 0.7, "Bader_charge_e": -1.16}, "emptiest_Mo_site_before_it_was_emptied": {"height_A": 0.65, "neighbours_A": {"Mo": [2.53, 2.55, 2.66, 2.66, 2.66, 2.92, 2.92, 3.0, 3.0, 3.01, 3.01, 3.11]}, "next_atom_beyond_those_A": 4.18, "Voronoi_volume_A3": 15.6}, "nearest_atom_to_that_site_now_A": 2.27, "S_to_that_A": 5.1, "over_the_lowest_form_eV": {"r²SCAN": 0.63}}, {"form": "C", "S": {"height_A": 1.98, "neighbours_A": {"Mo": [2.4, 2.45, 2.55, 2.55, 2.61, 2.61, 2.71]}, "next_atom_beyond_those_A": 3.15, "Voronoi_volume_A3": 15.0, "from_the_nearest_Mo_site_A": 0.57, "Bader_charge_e": -1.16}, "emptiest_Mo_site_before_it_was_emptied": {"height_A": 1.87, "neighbours_A": {"Mo": [2.53, 2.66, 2.67, 2.68, 2.71, 2.71, 2.81, 2.81, 3.09, 3.09, 3.11, 3.15]}, "next_atom_beyond_those_A": 3.78, "Voronoi_volume_A3": 15.5}, "nearest_atom_to_that_site_now_A": 2.14, "S_to_that_A": 3.93, "over_the_lowest_form_eV": {"r²SCAN": 0.78}}, {"form": "D", "S": {"height_A": 0.62, "neighbours_A": {"Mo": [2.4, 2.44, 2.44, 2.53, 2.54, 2.57, 2.66]}, "next_atom_beyond_those_A": 3.32, "Voronoi_volume_A3": 14.7, "from_the_nearest_Mo_site_A": 0.75, "Bader_charge_e": -1.18}, "emptiest_Mo_site_before_it_was_emptied": {"height_A": 0.96, "neighbours_A": {"Mo": [2.66, 2.66, 2.78, 2.81, 2.81, 2.87, 3.0, 3.0, 3.24, 3.24, 3.25, 3.25, 3.25, 3.43]}, "next_atom_beyond_those_A": 3.78, "Voronoi_volume_A3": 17.8}, "nearest_atom_to_that_site_now_A": 2.25, "S_to_that_A": 5.53, "over_the_lowest_form_eV": {"r²SCAN": 1.35}}], "lowest_form_over_the_lowest_state_of_S_here_eV": {"r²SCAN": 1.75, "PBEsol": 1.79, "RPBE": 1.68}, "main_hops": [{"hop": 1, "between_forms": ["B", "D"], "atoms_that_move_A": [["Mo", 2.29], ["S", 1.17]], "S_at_the_top": {"height_A": 0.62, "neighbours_A": {"Mo": [2.42, 2.42, 2.45, 2.52, 2.55, 2.56, 2.65]}, "next_atom_beyond_those_A": 3.21, "Voronoi_volume_A3": 14.6, "Bader_charge_e": -1.18}, "top_over_its_two_ends_eV": {"r²SCAN": [1.16, 0.43]}, "top_over_the_lowest_form_eV": {"r²SCAN": 1.79}}, {"hop": 2, "between_forms": ["one that isn't listed", "one that isn't listed"], "atoms_that_move_A": [["Mo", 2.55], ["S", 1.23]], "S_at_the_top": {"height_A": 1.35, "neighbours_A": {"Mo": [2.37, 2.39, 2.49, 2.51, 2.6, 2.88, 2.91, 2.98]}, "next_atom_beyond_those_A": 3.39, "Voronoi_volume_A3": 16.3, "Bader_charge_e": -1.11}, "top_over_the_lowest_form_eV": {"r²SCAN": 1.82}}, {"hop": 3, "between_forms": ["C", "C"], "atoms_that_move_A": [["S", 3.4]], "S_at_the_top": {"height_A": 0.95, "neighbours_A": {"Mo": [2.24, 2.31, 2.34]}, "next_atom_beyond_those_A": 2.7, "Voronoi_volume_A3": 16.0, "Bader_charge_e": -1.12}, "top_over_its_two_ends_eV": {"r²SCAN": [1.1, 1.1]}, "top_over_the_lowest_form_eV": {"r²SCAN": 1.88}}], "lowest_route_along_[1-10]": {"hops_in_a_repeat": 9, "repeat_A": {"[1-10]": 4.46, "[11-3]": 0.0}, "highest_hop": 3, "migration_barrier_eV": {"r²SCAN": 1.88, "PBEsol": 2.0, "RPBE": 1.74}}, "lowest_route_along_[11-3]": {"hops_in_a_repeat": 22, "repeat_A": {"[1-10]": 0.0, "[11-3]": 5.22}, "highest_hop": 1, "migration_barrier_eV": {"r²SCAN": 1.79, "PBEsol": 1.74, "RPBE": 1.61}}}, {"defect": "S as an interstitial, or on a site beside an interstitial Mo atom", "searched": {"PET-MAD": {"starts": 146, "forms": 52, "paths": 1002}, "r²SCAN": {"forms": 14, "paths": 11, "further_tops_looked_at": 64}}, "forms": [{"form": "A", "S": {"height_A": 0.65, "neighbours_A": {"Mo": [2.27, 2.29, 2.33, 2.62, 2.62, 2.63, 2.63, 2.89, 2.89]}, "next_atom_beyond_those_A": 3.45, "Voronoi_volume_A3": 13.1, "from_the_nearest_Mo_site_A": 1.78, "Bader_charge_e": -1.18}, "over_the_lowest_form_eV": {"r²SCAN": 0.0}}, {"form": "B", "S": {"height_A": 0.68, "neighbours_A": {"Mo": [2.27, 2.28, 2.33, 2.62, 2.62, 2.62, 2.63, 2.88, 2.88]}, "next_atom_beyond_those_A": 3.4, "Voronoi_volume_A3": 13.1, "from_the_nearest_Mo_site_A": 1.81, "Bader_charge_e": -1.18}, "over_the_lowest_form_eV": {"r²SCAN": 0.06}}, {"form": "C", "S": {"height_A": 0.69, "neighbours_A": {"Mo": [2.27, 2.28, 2.33, 2.61, 2.61, 2.65, 2.65, 2.85, 2.85]}, "next_atom_beyond_those_A": 3.43, "Voronoi_volume_A3": 13.1, "from_the_nearest_Mo_site_A": 1.82, "Bader_charge_e": -1.18}, "over_the_lowest_form_eV": {"r²SCAN": 0.07}}, {"form": "D", "S": {"height_A": 0.7, "neighbours_A": {"Mo": [2.28, 2.28, 2.33, 2.6, 2.62, 2.63, 2.65, 2.87, 2.87]}, "next_atom_beyond_those_A": 3.41, "Voronoi_volume_A3": 13.1, "from_the_nearest_Mo_site_A": 1.83, "Bader_charge_e": -1.18}, "over_the_lowest_form_eV": {"r²SCAN": 0.09}}, {"form": "E", "S": {"height_A": 2.03, "neighbours_A": {"Mo": [2.28, 2.29, 2.34, 2.6, 2.6, 2.64, 2.65, 2.92, 2.92]}, "next_atom_beyond_those_A": 3.39, "Voronoi_volume_A3": 13.3, "from_the_nearest_Mo_site_A": 1.29, "Bader_charge_e": -1.18}, "host_atoms_well_off_their_sites": 2, "over_the_lowest_form_eV": {"r²SCAN": 0.42}}, {"form": "F", "S": {"height_A": 0.59, "neighbours_A": {"Mo": [2.25, 2.25, 2.27, 2.31, 2.34]}, "next_atom_beyond_those_A": 3.39, "Voronoi_volume_A3": 14.2, "from_the_nearest_Mo_site_A": 1.25, "Bader_charge_e": -1.09}, "host_atoms_well_off_their_sites": 1, "over_the_lowest_form_eV": {"r²SCAN": 0.72}}, {"form": "G", "S": {"height_A": 0.73, "neighbours_A": {"Mo": [2.42, 2.42, 2.45, 2.46, 2.49, 2.53, 2.54]}, "next_atom_beyond_those_A": 3.29, "Voronoi_volume_A3": 14.2, "from_the_nearest_Mo_site_A": 0.71, "Bader_charge_e": -1.2}, "Mo_atom_farthest_off_a_site": {"height_A": 0.71, "neighbours_A": {"Mo": [2.3, 2.33, 2.68, 2.69, 2.77, 2.81, 2.93], "S": [2.42]}, "next_atom_beyond_those_A": 3.25, "Voronoi_volume_A3": 14.6, "from_the_nearest_Mo_site_A": 1.78}, "S_to_that_A": 2.42, "host_atoms_well_off_their_sites": 1, "over_the_lowest_form_eV": {"r²SCAN": 2.74}}, {"form": "H", "S": {"height_A": 0.77, "neighbours_A": {"Mo": [2.17, 2.2, 2.25, 2.34, 2.35, 2.55, 2.73]}, "next_atom_beyond_those_A": 3.66, "Voronoi_volume_A3": 11.9, "from_the_nearest_Mo_site_A": 1.28, "Bader_charge_e": -1.28}, "host_atoms_well_off_their_sites": 1, "over_the_lowest_form_eV": {"r²SCAN": 3.24}}], "lowest_form_over_the_lowest_state_of_S_here_eV": {"r²SCAN": 0.0, "PBEsol": 0.0, "RPBE": 0.0}, "main_hops": [{"hop": 1, "between_forms": ["B", "F"], "atoms_that_move_A": [["S", 2.19], ["Mo", 1.1]], "S_at_the_top": {"height_A": 0.56, "neighbours_A": {"Mo": [2.18, 2.2, 2.29, 2.43, 2.45]}, "next_atom_beyond_those_A": 2.94, "Voronoi_volume_A3": 13.5, "Bader_charge_e": -1.13}, "top_over_its_two_ends_eV": {"r²SCAN": [1.33, 0.67]}, "top_over_the_lowest_form_eV": {"r²SCAN": 1.39}}, {"hop": 2, "between_forms": ["G", "E"], "atoms_that_move_A": [["S", 2.53], ["Mo", 1.98]], "S_at_the_top": {"height_A": 1.11, "neighbours_A": {"Mo": [2.24, 2.24, 2.37, 2.4]}, "next_atom_beyond_those_A": 2.64, "Voronoi_volume_A3": 14.1, "Bader_charge_e": -1.17}, "top_over_its_two_ends_eV": {"r²SCAN": [0.29, 2.61]}, "top_over_the_lowest_form_eV": {"r²SCAN": 3.02}}, {"hop": 3, "between_forms": ["G", "H"], "atoms_that_move_A": [["Mo", 1.66]], "Mo_at_the_top": {"height_A": 0.72, "neighbours_A": {"S": [2.18], "Mo": [2.37, 2.38]}, "next_atom_beyond_those_A": 2.65, "Voronoi_volume_A3": 14.6, "Bader_charge_e": -0.0}, "top_over_its_two_ends_eV": {"r²SCAN": [0.55, 0.05]}, "top_over_the_lowest_form_eV": {"r²SCAN": 3.29}}], "lowest_route_along_[1-10]": {"hops_in_a_repeat": 4, "repeat_A": {"[1-10]": 4.46, "[11-3]": 0.0}, "highest_hop": 3, "migration_barrier_eV": {"r²SCAN": 3.29, "PBEsol": 3.33, "RPBE": 3.02}}, "lowest_route_along_[11-3]": {"hops_in_a_repeat": 4, "repeat_A": {"[1-10]": 0.0, "[11-3]": 5.22}, "highest_hop": 1, "migration_barrier_eV": {"r²SCAN": 1.39, "PBEsol": 1.33, "RPBE": 1.24}}}], "result": {"in the perfect crystal": {"carried_in_r²SCAN_by": "S as an interstitial, or on a site beside an interstitial Mo atom", "activation_energy_eV": {"r²SCAN": 2.89, "PBEsol": 3.12, "RPBE": 2.75}}, "along [1-10]": {"carried_in_r²SCAN_by": "S as an interstitial, or on a site beside an interstitial Mo atom", "activation_energy_eV": {"r²SCAN": 3.29, "PBEsol": 3.33, "RPBE": 3.02}}, "along [11-3]": {"carried_in_r²SCAN_by": "S as an interstitial, or on a site beside an interstitial Mo atom", "activation_energy_eV": {"r²SCAN": 1.39, "PBEsol": 1.33, "RPBE": 1.24}}, "segregation_energy_eV_negative_if_bound": {"r²SCAN": -2.26, "PBEsol": -1.93, "RPBE": -1.96}, "easiest_top_over_the_lowest_state_in_the_perfect_crystal_eV": {"r²SCAN": -0.87, "PBEsol": -0.6, "RPBE": -0.72}, "easiest_direction_less_the_perfect_crystal_eV": {"r²SCAN": -1.5, "PBEsol": -1.78, "RPBE": -1.51}, "agreement": "The methods agree on the sign. In r²SCAN, PBEsol and RPBE the activation energy is lower along the boundary. They span 0.28 eV, or 16% of the largest.", "with_the_segregation_energy_counted": {"about": "That difference plus the segregation energy is the change in the activation energy of the flux of S, while it's dilute and in equilibrium with the perfect crystal. A strongly bound one soon fills its sites, and then gains less.", "easiest_direction_less_the_perfect_crystal_eV": {"r²SCAN": -3.76, "PBEsol": -3.72, "RPBE": -3.47}, "agreement": "The methods agree on the sign. In r²SCAN, PBEsol and RPBE that flux has a lower activation energy along the boundary. They span 0.29 eV, or 8% of the largest."}, "log10_rates": {"about": "The common logarithm of (kT/h) exp(−E/kT), per second, with that activation energy as E. The prefactor is assumed, and entropies and correlation are left out, so it may be off by a few powers of ten.", "at_100_C": {"easiest direction": {"r²SCAN": -5.9, "PBEsol": -5.1, "RPBE": -3.9, "spread": 2.0}, "perfect crystal": {"r²SCAN": -26.1, "PBEsol": -29.2, "RPBE": -24.3, "spread": 4.9}}, "at_400_C": {"easiest direction": {"r²SCAN": 2.7, "PBEsol": 3.2, "RPBE": 3.9, "spread": 1.2}, "perfect crystal": {"r²SCAN": -8.5, "PBEsol": -10.2, "RPBE": -7.4, "spread": 2.8}}}}, "structures": {"of": "S as an interstitial, or on a site beside an interstitial Mo atom, at the boundary, relaxed in r²SCAN", "cell_A": [[8.9117, 5.225, 0.0], [-8.9117, 5.225, 0.0], [0.0, 0.0, 25.9668]], "boundary_at_z_A": 12.98, "symbols": "Mo Mo Mo Mo Mo Mo Mo Mo Mo Mo Mo Mo Mo Mo Mo Mo Mo Mo Mo Mo Mo Mo Mo Mo Mo Mo Mo Mo Mo Mo Mo Mo Mo Mo Mo Mo Mo Mo Mo Mo Mo Mo Mo Mo Mo Mo Mo Mo Mo Mo Mo Mo Mo Mo Mo Mo Mo Mo Mo Mo Mo Mo Mo Mo Mo Mo Mo Mo Mo Mo Mo Mo Mo Mo Mo Mo Mo Mo Mo Mo Mo Mo Mo Mo Mo Mo Mo Mo Mo Mo Mo Mo Mo Mo Mo Mo Mo Mo Mo Mo Mo Mo Mo Mo Mo Mo Mo Mo Mo Mo Mo Mo Mo Mo Mo Mo Mo Mo Mo Mo Mo Mo Mo Mo Mo Mo Mo Mo Mo Mo Mo Mo Mo Mo Mo Mo Mo Mo Mo Mo Mo Mo Mo Mo Mo Mo Mo Mo Mo Mo Mo Mo S", "lowest_form_A": [[-4.46, 6.32, 0.65], [-2.23, 10.14, 0.96], [-4.46, 8.68, 1.87], [-4.46, 6.07, 24.1], [-2.23, 7.52, 25.01], [-4.46, 8.94, 25.31], [0.0, 1.1, 0.65], [2.23, 4.91, 0.96], [0.0, 3.46, 1.87], [0.0, 0.85, 24.1], [2.23, 2.3, 25.01], [0.0, 3.71, 25.31], [0.0, 6.32, 0.65], [2.23, 10.14, 0.96], [0.0, 8.68, 1.87], [0.0, 6.07, 24.1], [2.23, 7.52, 25.01], [0.0, 8.94, 25.31], [4.46, 6.32, 0.65], [6.68, 10.14, 0.96], [4.46, 8.68, 1.87], [4.46, 6.07, 24.1], [6.68, 7.52, 25.01], [4.46, 8.94, 25.31], [-2.23, 7.26, 2.44], [-4.46, 5.82, 3.14], [-2.23, 9.64, 3.77], [-4.46, 8.21, 4.48], [-2.23, 6.79, 5.12], [-4.46, 5.37, 5.8], [-2.22, 9.17, 6.46], [-4.46, 7.74, 7.13], [-2.23, 6.32, 7.8], [-4.47, 10.14, 8.46], [-2.22, 8.72, 9.06], [-4.45, 7.3, 9.79], [-2.22, 5.83, 10.46], [-4.5, 9.68, 11.1], [-2.22, 8.41, 11.61], [-4.41, 6.78, 12.33], [-4.38, 9.32, 13.65], [-2.23, 5.06, 13.61], [-4.47, 6.91, 14.93], [-2.23, 8.47, 15.65], [-4.47, 9.84, 16.17], [-2.23, 5.99, 16.82], [-4.46, 7.45, 17.52], [-2.23, 8.89, 18.23], [-4.46, 10.31, 18.84], [-2.23, 6.5, 19.5], [-4.47, 7.93, 20.17], [-2.23, 9.37, 20.85], [-4.46, 5.57, 21.49], [-2.23, 7.0, 22.2], [-4.46, 8.41, 22.83], [-2.23, 9.86, 23.53], [2.23, 2.04, 2.44], [0.0, 0.6, 3.14], [2.23, 4.42, 3.77], [0.0, 2.99, 4.48], [2.23, 1.57, 5.12], [0.0, 0.14, 5.8], [2.23, 3.94, 6.47], [0.0, 2.52, 7.14], [2.23, 1.1, 7.82], [0.0, 4.9, 8.47], [2.23, 3.47, 9.17], [0.01, 2.07, 9.81], [2.27, 0.62, 10.52], [-0.01, 4.44, 11.12], [2.27, 2.95, 11.96], [0.02, 1.54, 12.33], [0.1, 4.02, 13.64], [2.16, 0.23, 13.91], [0.01, 1.69, 14.9], [2.27, 3.13, 15.44], [-0.01, 4.59, 16.15], [2.24, 0.78, 16.79], [0.01, 2.22, 17.5], [2.23, 3.64, 18.14], [0.0, 5.08, 18.82], [2.23, 1.28, 19.49], [0.0, 2.71, 20.16], [2.23, 4.14, 20.84], [0.0, 0.35, 21.49], [2.23, 1.78, 22.2], [0.0, 3.19, 22.82], [2.23, 4.64, 23.52], [2.23, 7.26, 2.44], [0.0, 5.82, 3.14], [2.23, 9.64, 3.77], [0.0, 8.21, 4.47], [2.23, 6.79, 5.12], [0.0, 5.36, 5.8], [2.23, 9.17, 6.47], [0.01, 7.74, 7.13], [2.23, 6.32, 7.82], [0.02, 10.14, 8.46], [2.24, 8.69, 9.17], [0.0, 7.3, 9.79], [2.2, 5.85, 10.52], [0.06, 9.68, 11.1], [2.2, 8.18, 11.96], [-0.04, 6.78, 12.33], [-0.08, 9.32, 13.65], [2.3, 5.46, 13.91], [0.01, 6.91, 14.93], [2.19, 8.36, 15.44], [0.02, 9.84, 16.17], [2.22, 6.0, 16.79], [0.0, 7.45, 17.52], [2.23, 8.87, 18.14], [0.01, 10.31, 18.84], [2.23, 6.5, 19.5], [0.01, 7.93, 20.17], [2.23, 9.37, 20.84], [-0.0, 5.57, 21.49], [2.23, 7.0, 22.2], [0.0, 8.41, 22.83], [2.23, 9.86, 23.52], [6.68, 7.26, 2.44], [4.46, 5.82, 3.14], [6.68, 9.64, 3.77], [4.46, 8.21, 4.48], [6.69, 6.8, 5.12], [4.45, 5.37, 5.8], [6.68, 9.17, 6.46], [4.46, 7.75, 7.14], [6.69, 6.34, 7.8], [4.46, 10.13, 8.47], [6.69, 8.69, 9.16], [4.45, 7.29, 9.81], [6.69, 5.87, 10.48], [4.48, 9.66, 11.12], [6.69, 8.16, 11.96], [4.45, 6.77, 12.33], [4.35, 9.24, 13.64], [6.68, 5.6, 13.95], [4.44, 6.92, 14.9], [6.68, 8.34, 15.42], [4.46, 9.81, 16.15], [6.68, 6.02, 16.83], [4.45, 7.45, 17.5], [6.68, 8.87, 18.15], [4.46, 10.3, 18.82], [6.68, 6.52, 19.5], [4.45, 7.94, 20.17], [6.68, 9.37, 20.84], [4.45, 5.57, 21.49], [6.68, 7.01, 22.2], [4.46, 8.42, 22.82], [6.68, 9.86, 23.52], [-2.22, 7.39, 13.64]], "top_of_the_easiest_route_A": [[-4.46, 6.32, 0.65], [-2.23, 10.14, 0.96], [-4.46, 8.68, 1.87], [-4.46, 6.07, 24.1], [-2.23, 7.52, 25.01], [-4.46, 8.94, 25.31], [0.0, 1.1, 0.65], [2.23, 4.91, 0.96], [0.0, 3.46, 1.87], [0.0, 0.85, 24.1], [2.23, 2.3, 25.01], [0.0, 3.71, 25.31], [0.0, 6.32, 0.65], [2.23, 10.14, 0.96], [0.0, 8.68, 1.87], [0.0, 6.07, 24.1], [2.23, 7.52, 25.01], [0.0, 8.94, 25.31], [4.46, 6.32, 0.65], [6.68, 10.14, 0.96], [4.46, 8.68, 1.87], [4.46, 6.07, 24.1], [6.68, 7.52, 25.01], [4.46, 8.94, 25.31], [-2.22, 7.26, 2.44], [-4.44, 5.82, 3.13], [-2.21, 9.64, 3.77], [-4.44, 8.21, 4.47], [-2.2, 6.79, 5.11], [-4.44, 5.36, 5.78], [-2.19, 9.19, 6.46], [-4.42, 7.75, 7.13], [-2.19, 6.33, 7.72], [-4.4, 10.12, 8.47], [-2.16, 8.7, 9.14], [-4.42, 7.29, 9.79], [-2.16, 5.83, 10.25], [-4.42, 9.65, 11.1], [-4.28, 6.72, 12.34], [-4.44, 9.33, 13.62], [-2.39, 5.42, 14.46], [-4.57, 6.98, 14.9], [-2.28, 8.39, 15.48], [-4.51, 9.84, 16.15], [-2.3, 6.03, 16.93], [-4.52, 7.46, 17.52], [-2.27, 8.89, 18.16], [-4.5, 10.3, 18.83], [-2.26, 6.51, 19.53], [-4.49, 7.94, 20.18], [-2.26, 9.38, 20.85], [-4.49, 5.57, 21.5], [-2.25, 7.0, 22.2], [-4.47, 8.42, 22.83], [-2.24, 9.86, 23.53], [2.24, 2.04, 2.44], [0.02, 0.6, 3.14], [2.24, 4.41, 3.76], [0.02, 2.98, 4.47], [2.26, 1.57, 5.12], [0.03, 0.14, 5.8], [2.27, 3.94, 6.46], [0.05, 2.52, 7.14], [2.27, 1.1, 7.81], [0.07, 4.9, 8.44], [2.28, 3.47, 9.18], [0.07, 2.07, 9.82], [2.32, 0.63, 10.53], [0.11, 4.4, 11.11], [2.31, 2.91, 12.04], [0.04, 1.57, 12.34], [-0.05, 4.13, 13.65], [2.18, 0.3, 13.94], [-0.06, 1.74, 14.88], [2.16, 3.17, 15.44], [-0.02, 4.59, 16.2], [2.16, 0.79, 16.8], [-0.04, 2.22, 17.51], [2.19, 3.65, 18.16], [-0.03, 5.08, 18.84], [2.19, 1.28, 19.5], [-0.03, 2.71, 20.18], [2.2, 4.14, 20.85], [-0.02, 0.35, 21.49], [2.21, 1.78, 22.2], [-0.02, 3.19, 22.83], [2.22, 4.64, 23.53], [2.24, 7.26, 2.44], [0.02, 5.82, 3.13], [2.24, 9.64, 3.76], [0.02, 8.21, 4.47], [2.26, 6.79, 5.12], [0.04, 5.36, 5.79], [2.26, 9.17, 6.46], [0.05, 7.75, 7.12], [2.28, 6.32, 7.8], [0.06, 10.14, 8.47], [2.3, 8.7, 9.15], [0.1, 7.32, 9.76], [2.31, 5.83, 10.49], [0.12, 9.69, 11.1], [2.33, 8.24, 11.97], [0.23, 6.85, 12.32], [-0.06, 9.34, 13.64], [2.2, 5.49, 13.93], [-0.05, 6.97, 14.95], [2.16, 8.38, 15.43], [-0.04, 9.84, 16.16], [2.18, 6.01, 16.8], [-0.04, 7.46, 17.52], [2.17, 8.87, 18.16], [-0.04, 10.31, 18.83], [2.19, 6.51, 19.5], [-0.03, 7.94, 20.18], [2.2, 9.37, 20.85], [-0.02, 5.57, 21.5], [2.21, 7.0, 22.2], [-0.02, 8.42, 22.83], [2.22, 9.86, 23.53], [6.69, 7.26, 2.44], [4.47, 5.82, 3.14], [6.7, 9.64, 3.76], [4.48, 8.21, 4.47], [6.71, 6.8, 5.11], [4.49, 5.36, 5.79], [6.72, 9.16, 6.45], [4.5, 7.74, 7.13], [6.73, 6.32, 7.81], [4.5, 10.12, 8.43], [6.75, 8.67, 9.13], [4.5, 7.28, 9.8], [6.75, 5.87, 10.5], [4.5, 9.6, 11.06], [6.73, 8.22, 11.95], [4.52, 6.77, 12.33], [4.4, 9.32, 13.65], [6.66, 5.53, 13.98], [4.39, 6.95, 14.87], [6.62, 8.33, 15.54], [4.33, 9.8, 16.22], [6.63, 6.0, 16.81], [4.39, 7.44, 17.51], [6.64, 8.86, 18.18], [4.4, 10.3, 18.85], [6.64, 6.51, 19.5], [4.42, 7.94, 20.17], [6.66, 9.37, 20.86], [4.43, 5.57, 21.49], [6.67, 7.0, 22.2], [4.44, 8.41, 22.83], [6.68, 9.86, 23.53], [-2.15, 8.42, 11.89], [-1.92, 6.06, 12.43]]}, "run_times": ["search for forms and paths on the learned potential PET-MAD, 33 runs (127 to 153 atoms): 2 to 2,272 s each on 8 vCPUs (AMD EPYC, Intel Xeon).", "search for forms and paths on the learned potential PET-MAD, 2 runs (151 to 153 atoms): 4,738 to 7,050 s each on 16 vCPUs (AMD EPYC, Intel Xeon).", "force constants on the learned potential PET-MAD, from which DFT's optimiser starts, 27 runs (151 to 153 atoms): 33 to 274 s each on 8 vCPUs (AMD EPYC, Intel Xeon).", "r²SCAN relaxations of forms, paths and saddles in the DFT code, 34 runs (151 to 153 atoms): 12 to 247 s each on one H100.", "r²SCAN single point, with a search for lower electronic states, in the DFT code, 22 runs (128 to 153 atoms): 33 to 51 s each on one H100.", "PBEsol stresses of the perfect crystal, for its lattice, in the DFT code (1 atoms): 5 s on 16 vCPUs (AMD EPYC).", "PBEsol single point, with a search for lower electronic states, in the DFT code, 12 runs (128 to 153 atoms): 20 to 30 s each on one H100.", "RPBE stresses of the perfect crystal, for its lattice, in the DFT code (1 atoms): 4 s on 16 vCPUs (AMD EPYC).", "RPBE single point, with a search for lower electronic states, in the DFT code, 12 runs (128 to 153 atoms): 16 to 25 s each on one H100.", "r²SCAN single point, with a search for lower electronic states, in the DFT code (152 atoms): 46 s on one H200.", "PBEsol single point, with a search for lower electronic states, in the DFT code (152 atoms): 27 s on one H200.", "RPBE single point, with a search for lower electronic states, in the DFT code (152 atoms): 24 s on one H200.", "r²SCAN relaxations of forms, paths and saddles in the DFT code, 3 runs (128 to 129 atoms): 614 to 1,434 s each on 8 vCPUs (AMD EPYC, AMD EPYC 9755).", "r²SCAN single point, with a search for lower electronic states, in the DFT code (128 atoms): 265 s on 16 vCPUs (AMD EPYC).", "PBEsol single point, with a search for lower electronic states, in the DFT code (128 atoms): 143 s on 16 vCPUs (AMD EPYC).", "RPBE single point, with a search for lower electronic states, in the DFT code (128 atoms): 108 s on 16 vCPUs (AMD EPYC)."]}